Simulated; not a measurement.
{"formula": "MoFe4Ni", "space_group": "F-43m", "property": "electric field gradients and quadrupole couplings", "method": {"name": "r²SCAN", "program": "dft", "known_error": "In our tests on 74 crystals, none a known magnet or with a U, 83 quadrupole couplings lay typically 10% from the measured ones, but small ones can be far off, and in four salts with nearly degenerate d orbitals Fe's Mössbauer splittings were mostly 1.6 to 3 times too large."}, "notes": ["The gradients are for atoms at rest. Vzz is the tensor's principal value of largest size.", "The gradients are those of the magnetic state, whose order, uneven filling of the orbitals or slight distortion can give a site a gradient or an asymmetry that the structure's symmetry forbids. Where it makes a site's atoms differ, the largest is given.", "The remaining notes are on the crystal's structure and ground state.", "r²SCAN puts the magnetic metals Cr, Fe and Co too low in energy beside many of their compounds, so one that has been made can seem unstable, most of all where that element is among its competing phases.", "r²SCAN can give a metal moments that are too large, or that the real one lacks, and can choose the wrong order."], "values": {"sites": {"Mo": {"Vzz_1e21_V_per_m2": 0.0}, "Fe": {"Vzz_1e21_V_per_m2": -7.04, "asymmetry": 0.0, "Vzz_axis": "along ⟨111⟩"}, "Ni": {"Vzz_1e21_V_per_m2": 0.0}}}, "structure": {"cell": {"a": 6.616}, "sites": [["Mo", "4a", 0, 0, 0], ["Fe", "16e", 0.625, 0.625, 0.625], ["Ni", "4c", 0.25, 0.25, 0.25]], "relaxed_in": "r²SCAN", "starting_structure": "a calculated one from the Alexandria database"}, "ground_state": {"method": "r²SCAN", "program": "dft", "energy_above_hull_meV_per_atom": 235, "magnetic_order": "ferrimagnetic"}, "notes_on_the_results": {"notes": ["Among the atoms of Fe, Vzz lies along 4 different directions.", "By Löwdin's projections, Fe's d orbitals hold 6.81 electrons, and dxy + dx²−y² − (dxz + dyz)/2 − dz² is −0.16, with z along the axis of Vzz. These counts move charge from anions to cations, so they compare only between sites with like neighbours, and to about 0.03 electron. A positive imbalance makes Vzz more positive, but uneven p orbitals, which aren't counted, often outweigh it."]}, "run_times": {"this_property": ["r²SCAN single point with electric field gradients (6 atoms, 5,488 k-points, spin-polarised): 34 s on 16 vCPUs (AMD EPYC).", "r²SCAN single point with electric field gradients (6 atoms, 14×14×14 k-mesh, spin-polarised): 67 s on 4 vCPUs (AMD EPYC).", "r²SCAN single point (6 atoms, 11×11×11 k-mesh, spin-polarised): 59 s on 4 vCPUs (AMD EPYC).", "Together these used 17 vCPU-minutes."]}}